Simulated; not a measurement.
{"reaction": "BiMe2(iPr) → BiMe2 + iPr", "what": "Loss of iPr from isopropyldimethylbismuth as a radical, in the gas", "ligands": {"Me": "methyl", "iPr": "isopropyl"}, "about": "Each species is calculated as one uncharged molecule in vacuum, in its lowest form found, whatever its form in a real solid, liquid or vapour. Molecules are chosen to fill series, and some have never been made.", "series": ["Loss of iPr from MMe2(iPr) as a radical, in the gas", "Loss of X from BiMe2X as a radical, in the gas", "Loss of iPr from Bi(iPr)Z2 as a radical, in the gas"], "method": {"program": "The DFT code, in Gaussian basis sets, with all electrons and scalar relativity (X2C).", "structures": "Shapes, conformers and spins were searched with the learned potential OrbMol-v2. The lowest few of each spin were then relaxed in PBE0-D3(BJ), which also gave the harmonic vibrations. That used x2c-TZVPPall on C and H, and the energies' basis on other atoms.", "energies": "Single points on those structures, each with a search for lower electronic states, in x2c-TZVPPall (quadruple zeta from K on) with added diffuse functions, and with no counterpoise correction. Open shells are unrestricted, and so is a singlet where that lowers it. Each species has the spin that is lowest in ωB97M-V, which is the main method. ωB97M(2) is a double hybrid.", "CCSD(T)": "On restricted Hartree–Fock orbitals, in x2c-TZVPPall, plus MP2's change on going to x2c-QZVPPall with added diffuse functions. Hf to Hg instead have cc-pwCVTZ-PP and cc-pwCVQZ-PP, with core potentials. The valence is correlated, with any shells just under it, and the rest is frozen. It isn't extrapolated to a complete basis.", "thermal_terms": "An ideal gas at 1 bar, of rigid rotors with PBE0-D3(BJ)'s unscaled harmonic vibrations. The entropy of modes under about 100 cm⁻¹ is damped by Grimme's formula. Only one conformer counts, so entropies and free energies of floppy molecules are rough. All the methods share these terms, and the spin–orbit shift.", "charges_and_bond_orders": "Intrinsic charges and spin populations come from the DFT code's own form of intrinsic atomic orbitals, and bond orders are Wiberg–Mayer indices in similar orbitals.", "spin_orbit_coupling": "Its shift is that of self-consistent two-component PBE0, in a triple-zeta basis with spin–orbit core potentials on heavy atoms. A light degenerate radical has its first-order lowering instead, and a free F, Cl or Br atom has its hydride's shift plus that lowering (an atom's from the DFT code's built-in PBE atom)."}, "check_against_measurements": "This reaction counts as unchecked, as the check had too few cases like it. On 36 measured main-group bond enthalpies (nearly all to H, halogens or alkyls, and none of them to Ga or In), ωB97M-V is off by a mean of 10 kJ/mol (3.1%), and passes the marks that were set beforehand.", "check_of_the_search": "Of 139 random reactions that were searched again, with 2.5 times the effort and other random starts, 0 of 263 species and 2 of 32 saddles came out over 4 kJ/mol lower. The largest fall in a barrier was 41 kJ/mol (13%). The reaction enthalpies moved by a mean of 0.1 kJ/mol (0.04%). That leaves out 1 whose repeat hadn't ended.", "products_less_reactants": {"enthalpy_at_298_K_kJ_per_mol": {"ωB97M-V": 186.7, "PBE0-D3(BJ)": 181.3, "r²SCAN-D4": 166.1, "ωB97M(2)": 197.7, "CCSD(T)": 197.2}, "agreement": "The 5 values agree on its sign. They span 32 kJ/mol, or 17% of ωB97M-V's.", "its_parts_kJ_per_mol": {"ωB97M-V electronic energy": 206.2, "spin–orbit shift": -7.8, "PBE0-D3(BJ) zero-point energy": -14.5, "heating to 298 K": 2.7}, "PBE0-D3(BJ)_entropy_at_298_K_J_per_mol_K": 188, "ωB97M-V_Gibbs_energy_at_1_bar_kJ_per_mol": {"298 K": 131, "500 K": 92, "700 K": 54}, "D3(BJ)_dispersion's_part_of_PBE0's_value_kJ_per_mol": 16.3}, "the_broken_bond_in_PBE0-D3(BJ)": {"ligand": "iPr", "distances_Å": {"Bi–C": 2.274}, "bond_order": 0.9, "relaxed_force_constant_N_per_m": 167, "ligand's_intrinsic_charge_e": -0.2, "ligand's_Bader_charge_e": -0.28, "electronic_energy_to_part_the_unrelaxed_fragments_kJ_per_mol": 229, "their_relaxation_afterwards_kJ_per_mol": {"the rest": 0, "the ligand": -28}}, "ceilings_on_the_rate": {"method": "A rough ceiling, as no path was searched: the equilibrium constant, times the rate at which the two products would rejoin if every collision of hard spheres 5 Å across did so, and at most kT/h. A barrier to rejoining, a change of spin or the need to line up makes the real rate lower, perhaps by powers of ten. It's the forward rate alone, in the high-pressure limit, so a small molecule at a reactor's pressure can be far slower, and a surface far faster. The rates aren't checked against measurements, and an error of 10 kJ/mol changes one 8-fold at 300 °C. The methods share their entropies, whose error can be tenfold too, and isn't in the spread.", "200 °C": {"log10_of_the_rate_per_s": {"ωB97M-V": -0.9, "PBE0-D3(BJ)": -0.3, "r²SCAN-D4": 1.4, "ωB97M(2)": -2.1, "CCSD(T)": -2.1}, "spread_across_methods_in_powers_of_ten": 3.5, "in_ωB97M-V": {"set_by": "the products' parting", "ΔH_kJ_per_mol": 186, "log10_of_the_prefactor_of_exp(−ΔH/RT)_per_s": 19.6}}, "300 °C": {"log10_of_the_rate_per_s": {"ωB97M-V": 2.7, "PBE0-D3(BJ)": 3.2, "r²SCAN-D4": 4.5, "ωB97M(2)": 1.7, "CCSD(T)": 1.7}, "spread_across_methods_in_powers_of_ten": 2.9, "in_ωB97M-V": {"set_by": "the products' parting", "ΔH_kJ_per_mol": 185, "log10_of_the_prefactor_of_exp(−ΔH/RT)_per_s": 19.5}}, "400 °C": {"log10_of_the_rate_per_s": {"ωB97M-V": 5.2, "PBE0-D3(BJ)": 5.6, "r²SCAN-D4": 6.8, "ωB97M(2)": 4.3, "CCSD(T)": 4.3}, "spread_across_methods_in_powers_of_ten": 2.5, "in_ωB97M-V": {"set_by": "the products' parting", "ΔH_kJ_per_mol": 183, "log10_of_the_prefactor_of_exp(−ΔH/RT)_per_s": 19.4}}}, "species": [{"species": "BiMe2(iPr)", "name": "isopropyldimethylbismuth", "formula": "C5H13Bi", "spin": "singlet", "starts_relaxed": {"by the learned potential": 24, "by DFT, until clearly higher": 2}, "in_PBE0-D3(BJ)": {"bonds_to_the_centre": [{"ligand": "Me", "count": 2, "distances_Å": {"Bi–C": 2.252}, "bond_order": 0.95, "relaxed_force_constant_N_per_m": 182, "ligand's_intrinsic_charge_e": -0.24}, {"ligand": "iPr", "count": 1, "distances_Å": {"Bi–C": 2.274}, "bond_order": 0.9, "relaxed_force_constant_N_per_m": 167, "ligand's_intrinsic_charge_e": -0.2}], "angles_degrees": {"C–Bi–C": [93]}, "centre's_charge_e": {"intrinsic": 0.69, "Bader": 0.92}, "dipole_moment_D": 0.22, "highest_filled_level_eV": -6.33, "orbital_gap_eV": 6.14, "zero_point_energy_kJ_per_mol": 431.6, "entropy_at_298_K_J_per_mol_K": 431, "strongest_harmonic_infrared_bands_[cm⁻¹,km/mol]": [[480, 48], [3015, 118], [3059, 39], [3079, 50], [3109, 52]], "atoms_Å": "Bi 0.000 0.000 0.000; C 1.066 -1.908 -0.540; H 0.585 -2.354 -1.409; H 1.013 -2.596 0.303; H 2.107 -1.693 -0.778; C -1.857 -1.092 0.651; H -2.549 -0.395 1.123; H -2.336 -1.538 -0.220; H -1.579 -1.873 1.358; C 0.085 0.989 2.980; C 0.864 0.028 2.104; C 2.342 0.357 2.060; H -0.975 0.729 3.036; H 0.475 0.992 4.004; H 0.156 2.015 2.608; H 0.720 -0.998 2.455; H 2.517 1.354 1.646; H 2.905 -0.357 1.454; H 2.778 0.348 3.066"}}, {"species": "BiMe2", "name": "dimethylbismuth", "formula": "C2H6Bi", "spin": "doublet", "⟨S²⟩_in_ωB97M-V": 0.753, "starts_relaxed": {"by the learned potential": 16, "by DFT, until clearly higher": 1}, "in_PBE0-D3(BJ)": {"bonds_to_the_centre": [{"ligand": "Me", "count": 2, "distances_Å": {"Bi–C": 2.253}, "bond_order": 0.97, "relaxed_force_constant_N_per_m": 180, "ligand's_intrinsic_charge_e": -0.23}], "angles_degrees": {"C–Bi–C": [92]}, "centre's_charge_e": {"intrinsic": 0.46, "Bader": 0.62}, "centre's_intrinsic_spin_population": 1.03, "dipole_moment_D": 0.12, "highest_filled_level_eV": -5.34, "orbital_gap_eV": 3.03, "zero_point_energy_kJ_per_mol": 186.1, "entropy_at_298_K_J_per_mol_K": 333, "strongest_harmonic_infrared_bands_[cm⁻¹,km/mol]": [[478, 44], [803, 18], [1453, 11], [3060, 27], [3169, 14]], "atoms_Å": "Bi 0.000 0.000 0.000; C 0.480 -0.952 -1.985; H -0.381 -0.852 -2.646; H 0.712 -2.006 -1.841; H 1.336 -0.442 -2.425; C -0.292 2.024 -0.948; H -1.078 1.960 -1.699; H 0.639 2.332 -1.423; H -0.571 2.747 -0.183"}}, {"species": "iPr", "name": "isopropyl radical", "formula": "C3H7", "smiles": "C[CH]C", "spin": "doublet", "⟨S²⟩_in_ωB97M-V": 0.754}], "run_times": ["search over shapes, conformers and spins, with the learned potential OrbMol-v2, 3 runs (9 to 19 atoms): 12 to 66 s each on 4 vCPUs (AMD EPYC, Intel Xeon).", "PBE0-D3(BJ) relaxations and vibrations, in the DFT code (19 atoms): 220 s on 8 vCPUs (AMD EPYC).", "single points in four functionals, with PBE0's charges and bond orders, in the DFT code (19 atoms): 147 s on 8 vCPUs (AMD EPYC).", "PBE0-D3(BJ) relaxations and vibrations, in the DFT code, 2 runs (9 to 10 atoms): 15 to 160 s each on 4 vCPUs (AMD EPYC).", "single points in four functionals, with PBE0's charges and bond orders, in the DFT code, 2 runs (9 to 10 atoms): 28 to 63 s each on 4 vCPUs (AMD EPYC).", "PBE0 single points without and with spin–orbit coupling, in the DFT code (19 atoms): 12 s on 8 vCPUs (AMD EPYC).", "CCSD(T) in a triple-zeta basis, and MP2 in a quadruple-zeta one, in the DFT code, 2 runs (9 to 19 atoms): 61 to 290 s each on 16 vCPUs (AMD EPYC).", "PBE0 single points without and with spin–orbit coupling, in the DFT code, 2 runs (9 to 10 atoms): 11 to 13 s each on 4 vCPUs (AMD EPYC).", "CCSD(T) in a triple-zeta basis, and MP2 in a quadruple-zeta one, in the DFT code (10 atoms): 24 s on 8 vCPUs (AMD EPYC).", "PBE0-D3(BJ) single points of the two unrelaxed fragments, in the DFT code (9 atoms): 8 s on 4 vCPUs (AMD EPYC)."]}